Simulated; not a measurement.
{"title": "HF splitting its H–F bond, from starts over TiF and O, on fluorinated anatase TiO₂(101), with 5.2 terminal F and 5.2 bridging F per nm², at site 2", "sort": "a cation's further halogenation", "process": "chemical etching, by neutral molecules or atoms in a vacuum, with no ions, light or solvent", "equation": "*TiF + HF(g) → *TiF–F + H (on 1 O), where F157 is shared with Ti139", "notation": "A star marks an atom that is bound to the rest of the solid, a dot a dangling bond, and (g) one molecule or atom in the gas. A cation is written with every halogen that touches it, shared ones included, and without its other anions, so that isn't its valence.", "surface": "fluorinated anatase TiO₂(101), with 5.2 terminal F and 5.2 bridging F per nm².", "molecules": ["HF, hydrogen fluoride"], "series": [{"series": "A molecule parts over two of the surface's atoms (the proton's relay: none; the surface: fluorinated anatase TiO₂(101), with 5.2 terminal F and 5.2 bridging F per nm²; the site: 2; the cation's halogens: F; the atoms to which its halves are drawn: Ti and O)", "what_changes": "the etchant", "here": "HF"}, {"series": "A molecule parts over two of the surface's atoms (the etchant: HF; the surface: fluorinated anatase TiO₂(101), with 5.2 terminal F and 5.2 bridging F per nm²; the site: 2; the cation's halogens: F; the atoms to which its halves are drawn: Ti and O)", "what_changes": "the proton's relay", "here": "none"}, {"series": "A molecule parts over two of the surface's atoms (the etchant: HF; the proton's relay: none; the cation's halogens: F; the atoms to which its halves are drawn: a cation and O)", "what_changes": "the surface and its site", "here": "fluorinated anatase TiO₂(101), with 5.2 terminal F and 5.2 bridging F per nm²; site 2, Ti and O"}], "method": {"slab": "The slab was cut from the bulk crystal, with 4 corrugated layers, of which the lowest is held. Some of the top layer's O were each exchanged for two F, at places that were sought with the learned potential PET-MAD and ranked in r²SCAN+rVV10. Its back has the same ending, which is held too. For this record DFT relaxed all but the 42 held atoms of the slab's 156 (Ti₄₈O₈₄F₂₄), in a periodic cell of 11.33 by 10.25 Å at 90° (1.16 nm²) that is 30 Å high. The cell's sides and the held atoms' places were set beforehand, with our DFT code, another plane-wave PAW code.", "dft": "Plane-wave PAW DFT in VASP 6.6.1, with a cutoff of 500 eV, the Γ point alone, Gaussian smearing of 0.01 eV and a dipole correction. Each gas is one molecule in a box, at the same cutoff. The PAW datasets are VASP's F_GW_new, H_GW, O_GW_new and Ti_sv_GW, whose projectors are applied in real space on slabs. Structures were converged on r²SCAN+rVV10's own forces, to 0.03 eV/Å unless a doubt says otherwise, by our optimiser, in which a learned potential only chooses the next point. Each energy is then a single point from a fresh start, with its total moment held at a whole number. Where a closed shell on a slab had orbitals that polarise easily, or a narrow gap, a start with opposed moments was tried too, and a triplet if that won, if the gap was narrow or, in r²SCAN+rVV10, if one atom had filled and empty levels close together. A molecule with a small gap was tried at other total moments. Other methods began from r²SCAN+rVV10's moments, and on a slab kept an open shell's total. The lowest state is given, and that search can miss a lower one. The values in HSE06-D3(BJ), rev-vdW-DF2 and RPBE are such single points on r²SCAN+rVV10's structures, and not those methods' own minima or saddles. RPBE has no dispersion term, so can put a state that dispersion binds, as it does a large adsorbed molecule, far too high. Short launches in RPBE start each run, seed its spins, and print the charges of r²SCAN+rVV10's orbitals, which they then hold still. Their energies and forces, of which VASP can warn, aren't used. HSE06's exact exchange is on VASP's coarser grid (PRECFOCK = Fast), which by an estimate puts about 1% of such cases off by 0.02 to 0.05 eV, or over 10% of a small value.", "search": "Paths were searched with the potential PET-MAD (PET-MAD-S 1.6, learned from r²SCAN without spin), with D3(BJ) added. From 5 choices of reacting atoms it relaxed 106 poses with the bonds half made, tried to climb from 17 of them to saddles, and drove the bonds from 10 other starts, and found 10 paths, repeats included. 3 of the lowest paths were then tried in DFT. The record gives one that runs downhill from the gas if there is one, and otherwise the lowest, preferring those without side reactions. Each saddle has a negative curvature in DFT, and was followed down on both sides. A lower path, or another reaction altogether, may exist. Any barrier between the gas and the path's start wasn't searched for in DFT. Beside those counts, a second search from 28 new starts, with another learned potential, offered DFT one further path. The path that is given came from it. DFT's first path ends with a whole molecule of HF, and has its top at +0.72 eV and its products at -0.26 eV, from the reactants apart in r²SCAN+rVV10. So DFT tried again with up to three other proposals that end in the named product, and the record gives the best of those.", "zero_point_terms": "They are harmonic, from the vibrations of 11 atoms at and around the reacting bonds, with all the others held. DFT's are from central differences of 0.03 Å, which soften the turning of an X–H, so that a free H₂'s or HF's reads up to about 200i cm⁻¹. "}, "known_errors": ["This sort of step hasn't been checked against measurements. Where 17 saddles from the same search were set against experiments, mostly for small molecules on silicon and metals, r²SCAN+rVV10's energy from the gas was off by 0.38 eV on average (70% of their mean size), and too low in 16. These checks, and any counts of repeated searches, are from calculations in our DFT code, another code. The quickest 26 of 28 steps that were searched afresh in both codes had the same sort of outcome, though in one a search found only a part of the path. Their r²SCAN+rVV10 barriers and other energies differed by a mean 0.018 eV (under 2%), and by at most 0.05 eV but for two reaction energies (0.13 and 0.28 eV), whose searches probably found different products. The other 2 weren't compared.", "In a random 44 steps with a whole barrier, a harder search from another seed moved that by a mean 0.04 eV (3%), and lowered no highest saddle by over 0.05 eV, but in two it found only a barrier 0.3 or 0.5 eV (5 or 48%) higher. Of eight with a partial or stray path, it lowered one by 1.05 eV (75% of those barriers' mean). Of 11 with no barrier, it gave a saddle in one. ", "Energies are electronic ones, extrapolated to no smearing, with no zero-point, thermal or entropy terms and no spin–orbit coupling. They hold for this slab and coverage, and the slab's size wasn't varied for this case."], "reacting_bonds": {"mechanism_searched": "The molecule's F goes to Ti. Its H is drawn towards O, but may end elsewhere.", "site_and_mechanism": "over two bonded atoms", "bonds_to_form": ["Ti121–F157"], "bonds_to_break": ["F157–H158"], "pairs_that_the_search_drew_together": ["O138–H158"], "bonds_free_to_break_or_stay": ["Ti121–O138"]}, "outcome": "One saddle was found on the path. ", "values": [{"quantity": "barrier", "definition": "The energy of the saddle less that of the adsorbed complex. The path itself starts 0.08 eV above the latter, and no barrier between those two was calculated.", "eV": {"r²SCAN+rVV10": 1.61, "HSE06-D3(BJ)": 1.85, "rev-vdW-DF2": 1.69, "RPBE": 2.1}, "agreement": "The slab's 3 methods with dispersion span 0.24 eV, or 15% of r²SCAN+rVV10's value.", "zero_point_term_to_add_eV": {"r²SCAN+rVV10": -0.04}}, {"quantity": "saddle's energy from the gas", "definition": "The energy of the saddle less that of the reactants apart. It's negative where the saddle lies below the gas's level.", "eV": {"r²SCAN+rVV10": 1.34, "HSE06-D3(BJ)": 1.65, "rev-vdW-DF2": 1.49, "RPBE": 2.11}, "agreement": "The slab's 3 methods with dispersion agree on the sign, and span 0.31 eV, or 23% of r²SCAN+rVV10's value. RPBE, without dispersion, has the same sign as r²SCAN+rVV10.", "zero_point_term_to_add_eV": {"r²SCAN+rVV10": 0.02}}, {"quantity": "reverse barrier", "definition": "The energy of the saddle less that of the path's end.", "eV": {"r²SCAN+rVV10": 0.95, "HSE06-D3(BJ)": 0.92, "rev-vdW-DF2": 0.89, "RPBE": 0.83}, "agreement": "The slab's 3 methods with dispersion span 0.06 eV, or 6% of r²SCAN+rVV10's value.", "zero_point_term_to_add_eV": {"r²SCAN+rVV10": -0.12}}, {"quantity": "adsorption energy", "definition": "The energy of the adsorbed complex less that of the reactants apart. It's negative where the gas binds, before it reacts. Only places near the reacting sites were searched.", "eV": {"r²SCAN+rVV10": -0.26, "HSE06-D3(BJ)": -0.21, "rev-vdW-DF2": -0.2, "RPBE": 0.01}, "agreement": "The slab's 3 methods with dispersion agree on the sign, and span 0.06 eV, or 23% of r²SCAN+rVV10's value.", "zero_point_term_to_add_eV": {"r²SCAN+rVV10": 0.06}}, {"quantity": "reaction energy", "definition": "The energy of the path's end less that of the reactants apart. It's negative where the step releases energy. The product is the minimum in which this path ends, and may not be the lowest.", "eV": {"r²SCAN+rVV10": 0.39, "HSE06-D3(BJ)": 0.72, "rev-vdW-DF2": 0.6, "RPBE": 1.28}, "agreement": "The slab's 3 methods with dispersion agree on the sign, and span 0.33 eV, or 85% of r²SCAN+rVV10's value. RPBE, without dispersion, has the same sign as r²SCAN+rVV10.", "zero_point_term_to_add_eV": {"r²SCAN+rVV10": 0.15}}, {"quantity": "reaction energy to the lowest product found", "definition": "The energy of the same bond's splitting, to the lowest product found, which another step's search on this surface had reached, and DFT relaxed again here. No path to that product was calculated. This case's series take this value. Its route or site: over two bonded atoms. In it Ti121 is bonded to O119, O128, O131, F148, O110, F157 and O138; O138 is bonded to H158, Ti144, Ti140 and Ti121; F157 is bonded to Ti140 and Ti121; H158 is bonded to O138. In the lowest product H158 lies 1.8 Å under Ti140, where it may not get directly from the gas.", "eV": {"r²SCAN+rVV10": 0.28, "HSE06-D3(BJ)": 0.64, "rev-vdW-DF2": 0.46, "RPBE": 1.14}, "agreement": "The slab's 3 methods with dispersion agree on the sign, and span 0.36 eV, or 129% of r²SCAN+rVV10's value. RPBE, without dispersion, has the same sign as r²SCAN+rVV10."}], "rate_constants": {"about": "log₁₀ of rates in s⁻¹ over one saddle at one site, by harmonic transition-state theory. Each takes its method's energies, and r²SCAN+rVV10's quantum vibrations of the atoms that the zero-point terms cover, with those under 50 cm⁻¹ raised to that. The spread is that of the methods with dispersion. It isn't the whole error, since tunnelling, other paths, anharmonic motion and the other atoms' entropy are left out. None is given where a barrier is too low for the theory, or from a molecule that the method binds by under 3kT. They haven't been checked against measurements, and aren't rates of growth or etching.", "tables": [{"of": "From the gas over the saddle. It's for a free site and an ideal gas at 1 Torr, and holds while adsorbed molecules mostly desorb again. None is given where they would mostly fill the site.", "rates": [{"celsius": 25, "log10_per_second": {"r²SCAN+rVV10": -20.3, "HSE06-D3(BJ)": -25.4, "rev-vdW-DF2": -22.8, "RPBE": -33.3}, "spread_in_decades": 5.1}, {"celsius": 250, "log10_per_second": {"r²SCAN+rVV10": -10.7, "HSE06-D3(BJ)": -13.6, "rev-vdW-DF2": -12.0, "RPBE": -18.0}, "spread_in_decades": 2.9}, {"celsius": 600, "log10_per_second": {"r²SCAN+rVV10": -5.5, "HSE06-D3(BJ)": -7.2, "rev-vdW-DF2": -6.3, "RPBE": -9.9}, "spread_in_decades": 1.7}]}, {"of": "From the adsorbed complex over the saddle. The molecule can desorb instead, so this doesn't rank gases by how readily they react.", "rates": [{"celsius": 25, "log10_per_second": {"r²SCAN+rVV10": -14.7, "HSE06-D3(BJ)": -18.8, "rev-vdW-DF2": -16.0, "RPBE": null}, "spread_in_decades": 4.1}, {"celsius": 250, "log10_per_second": {"r²SCAN+rVV10": -3.5, "HSE06-D3(BJ)": -5.9, "rev-vdW-DF2": -4.3, "RPBE": null}, "spread_in_decades": 2.4}]}, {"of": "Backwards from the path's end over the saddle.", "rates": [{"celsius": 25, "log10_per_second": {"r²SCAN+rVV10": -1.0, "HSE06-D3(BJ)": -0.5, "rev-vdW-DF2": 0.1, "RPBE": 1.1}, "spread_in_decades": 1.1}, {"celsius": 250, "log10_per_second": {"r²SCAN+rVV10": 5.2, "HSE06-D3(BJ)": 5.5, "rev-vdW-DF2": 5.8, "RPBE": 6.4}, "spread_in_decades": 0.6}, {"celsius": 600, "log10_per_second": {"r²SCAN+rVV10": 8.5, "HSE06-D3(BJ)": 8.7, "rev-vdW-DF2": 8.9, "RPBE": 9.2}, "spread_in_decades": 0.4}]}]}, "states": {"about": "All of these are r²SCAN+rVV10's, unless a key names another method. An atom's number is its place in the cell, and a bonded neighbour is any atom within about 1.3 times the sum of the covalent radii, which at a saddle can be a mere contact. Energies count from the surface before the step, with any arriving gas far away. An imaginary wavenumber is from DFT's curvature along a direction that the optimiser's model gave, so its size is roughly a lower limit. Stiff vibrations are the harmonic ones above 1300 cm⁻¹, of the atoms around the reacting bonds alone. A slab's gap and edges are those of the whole thin slab at its k-points, surface states and underside included, so they aren't the material's own. Where a molecule has no bound empty level, its LUMO is a state of its box. The dipole is the whole cell's, and is positive where its positive end is on top. Bader's charges are from VASP's smooth valence density, in basins that critic2 found, and in tests lay up to 0.23 e from those of our DFT code (about 6% of Si's, and 10% of H's). ", "in_order": [{"state": "the surface before the step", "is": "a minimum", "lengths_Å": {"Ti121–O138": 2.0}, "bonded_neighbours_Å": {"Ti121": "O110 1.86, O128 1.93, O131 1.93, O119 1.96, O138 2.00, F148 1.98", "O138": "Ti144 1.93, Ti140 1.93, Ti121 2.00"}, "bader_charges_e": {"Ti121": 2.37, "O138": -1.17}, "gap_eV": {"r²SCAN+rVV10": 2.93, "HSE06-D3(BJ)": 4.07}, "band_edges_from_the_vacuum_eV": {"r²SCAN+rVV10": {"highest_filled": -9.69, "lowest_empty": -6.76}, "HSE06-D3(BJ)": {"highest_filled": -10.55, "lowest_empty": -6.48}}, "dipole_e_Å": -0.01}, {"state": "the arriving gas", "is": "a molecule of HF", "lengths_Å": {"F157–H158": 0.92}, "stiff_vibrations_per_cm": [4055], "bonded_neighbours_Å": {"F157": "H158 0.92", "H158": "F157 0.92"}, "bader_charges_e": {"F157": -0.77, "H158": 0.77}, "homo_lumo_gap_eV": {"r²SCAN+rVV10": 9.72, "HSE06-D3(BJ)": 10.73}}, {"state": "the adsorbed complex", "is": "a minimum off the path, the lowest that was found with the gas whole, which may lie at another site", "energy_eV": -0.26, "lengths_Å": {"F157–H158": 0.93, "H158–F152": 1.86, "F157–F152": 2.75}, "stiff_vibrations_per_cm": [3881], "bonded_neighbours_Å": {"F152": "Ti140 1.78", "F157": "H158 0.93", "H158": "F157 0.93"}, "bader_charges_e": {"F152": -0.61, "F157": -0.79, "H158": 0.78, "sum over the atoms from the gas": -0.01}, "gap_eV": {"r²SCAN+rVV10": 2.93, "HSE06-D3(BJ)": 4.07}, "dipole_e_Å": -0.07}, {"state": "the path's start", "is": "a minimum", "energy_eV": -0.19, "lengths_Å": {"Ti121–F157": 4.25, "F157–H158": 0.93, "O138–H158": 3.43, "Ti121–O138": 2.0}}, {"state": "the saddle", "is": "a saddle", "energy_eV": 1.34, "lengths_Å": {"Ti121–F157": 2.05, "F157–H158": 1.18, "O138–H158": 1.16, "Ti121–O138": 2.44}, "angles_deg": {"H158–F157–Ti121": 86, "O138–Ti121–F157": 59}, "imaginary_wavenumber_per_cm": 368, "stiff_vibrations_per_cm": [1403, 1517], "bonded_neighbours_Å": {"Ti121": "O119 1.86, O131 1.90, O128 1.97, O110 2.09, O138 2.44, F148 2.05, F157 2.05", "O138": "H158 1.16, Ti144 1.96, Ti140 1.99, Ti121 2.44", "F157": "H158 1.18, Ti121 2.05", "H158": "O138 1.16, F157 1.18"}, "bader_charges_e": {"Ti121": 2.36, "O138": -1.24, "F157": -0.69, "H158": 0.67, "sum over the atoms from the gas": -0.02}, "gap_eV": {"r²SCAN+rVV10": 2.94, "HSE06-D3(BJ)": 4.09}, "dipole_e_Å": -0.03}, {"state": "the path's end", "is": "a minimum", "energy_eV": 0.39, "lengths_Å": {"Ti121–F157": 2.03, "F157–H158": 2.97, "O138–H158": 0.98, "Ti121–O138": 2.19}, "stiff_vibrations_per_cm": [3611], "bonded_neighbours_Å": {"Ti121": "O119 1.87, O110 1.94, O131 2.02, O128 2.02, O138 2.19, F148 2.03, F157 2.03", "O138": "H158 0.98, Ti144 2.09, Ti140 2.09, Ti121 2.19", "F157": "Ti139 2.02, Ti121 2.03", "H158": "O138 0.98"}, "bader_charges_e": {"Ti121": 2.37, "O138": -1.34, "F157": -0.68, "H158": 0.71, "sum over the atoms from the gas": 0.03}, "gap_eV": {"r²SCAN+rVV10": 2.93, "HSE06-D3(BJ)": 4.08}, "dipole_e_Å": 0.06, "other_bonds_since_the_reactants": "Ti139–F157 formed"}]}, "structures": {"about": "Positions in Å of the reacting groups and the atoms that hold them, with the vacuum along +z. The minima and saddles are r²SCAN+rVV10's. The slab is periodic in its plane, so two bonded atoms may be printed a cell apart.", "the path's start": "O110 5.65 4.35 16.43; O119 5.65 2.19 17.61; Ti121 5.65 4.03 18.27; O128 3.77 4.36 18.52; O131 7.54 4.37 18.51; O138 5.65 5.88 19.04; Ti139 5.65 1.03 19.34; Ti140 3.76 6.16 19.34; Ti144 7.54 6.17 19.29; F148 5.66 2.93 19.91; F157 5.89 4.23 22.51; H158 6.51 4.83 22.18", "the saddle": "O110 5.68 4.33 16.54; O119 5.56 2.19 17.74; Ti121 5.68 3.84 18.57; O128 3.80 4.44 18.51; O131 7.48 4.43 18.56; O138 5.64 6.18 19.27; Ti139 5.69 0.80 19.43; Ti140 3.65 6.27 19.26; Ti144 7.60 6.25 19.30; F148 6.30 2.48 19.97; F157 5.35 4.35 20.53; H158 5.55 5.46 20.17", "the path's end": "O110 5.65 4.32 16.47; O119 5.65 2.16 17.61; Ti121 5.65 3.87 18.36; O128 3.76 4.58 18.29; O131 7.54 4.59 18.29; O138 5.65 5.72 19.53; Ti139 5.65 1.19 19.47; Ti140 3.63 6.22 19.27; Ti144 7.66 6.22 19.27; F148 6.74 2.87 19.74; F157 4.55 2.87 19.74; H158 5.65 5.52 20.49"}, "run_times": ["search for the step's paths with the learned potential PET-MAD and D3(BJ) (158 atoms): 6,567 s on 16 vCPUs (AMD EPYC).", "starts for a second search with the learned potential PET-MAD and D3(BJ) (158 atoms): 543 s on 8 vCPUs (AMD EPYC).", "searches for saddles and their ends with a learned potential, and not DFT (158 atoms): 236 s on one shared H100.", "single points on a second search's paths with the learned potential PET-MAD and D3(BJ) (158 atoms): 96 s on 4 vCPUs (AMD EPYC).", "r²SCAN+rVV10 relaxation in VASP, with the learned potential PET-MAD choosing the steps, 7 runs (156 to 158 atoms): 927 to 1,647 s each on 32 vCPUs (AMD EPYC, Intel Xeon).", "r²SCAN+rVV10 single point in VASP, after a rough start in RPBE, 13 runs (156 to 158 atoms): 414 to 991 s each on 32 vCPUs (AMD EPYC, Intel Xeon).", "r²SCAN+rVV10 relaxation of a molecule in VASP, with the learned potential PET-MAD choosing the steps (2 atoms): 112 s on 8 vCPUs (AMD EPYC).", "r²SCAN+rVV10 single point of a molecule in VASP, after a rough start in RPBE (2 atoms): 94 s on 8 vCPUs (AMD EPYC).", "r²SCAN+rVV10 search for saddles and their ends in VASP, with the learned potential PET-MAD choosing the steps, 2 runs (158 atoms): 8,106 to 9,676 s each on 32 vCPUs (Intel Xeon).", "search for the lowest product with the learned potential PET-MAD and D3(BJ) (158 atoms): 508 s on 16 vCPUs (AMD EPYC).", "rev-vdW-DF2 single point in VASP, after a rough start in RPBE, 7 runs (156 to 158 atoms): 372 to 792 s each on 16 vCPUs (AMD EPYC, Intel Xeon).", "RPBE single point in VASP, after a rough start in RPBE, 7 runs (156 to 158 atoms): 358 to 779 s each on 16 vCPUs (AMD EPYC, Intel Xeon).", "HSE06-D3(BJ) single point in VASP, after a rough start in RPBE, 7 runs (156 to 158 atoms): 3,028 to 4,775 s each on 32 vCPUs (AMD EPYC, Intel Xeon).", "rev-vdW-DF2 single point of a molecule in VASP, after a rough start in RPBE (2 atoms): 34 s on 8 vCPUs (AMD EPYC).", "RPBE single point of a molecule in VASP, after a rough start in RPBE (2 atoms): 20 s on 8 vCPUs (AMD EPYC).", "HSE06-D3(BJ) single point of a molecule in VASP, after a rough start in RPBE (2 atoms): 30 s on 8 vCPUs (AMD EPYC).", "r²SCAN+rVV10 force constants by finite differences in VASP, 8 runs (156 to 158 atoms): 13,000 to 34,332 s each on 32 vCPUs (AMD EPYC, Intel Xeon).", "r²SCAN+rVV10 force constants by finite differences in VASP (2 atoms): 263 s on 8 vCPUs (AMD EPYC)."]}